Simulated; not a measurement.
{"material": "amorphous Hf₃₁Y₂₆Al₂₄La₁₉ oxide", "family": "amorphous high-κ oxides", "design": {"base": "Hf", "second": "La", "second_percent": 19, "third": "Al", "third_percent": 24, "fourth": "Y", "fourth_percent": 26, "nitrogen": 0}, "nominal_atomic_percent": {"Al": 9.04, "Hf": 11.68, "La": 7.16, "O": 62.34, "Y": 9.79}, "method": "One cell of this glass, which learned potentials quenched from the melt and DFT then relaxed. One cell's values scatter about the glass's. Springs kept the hot anions from pairing. So fast a quench leaves more disorder than a real glass has, and the composition may really crystallise or unmix. VASP then calculated the cells in r²SCAN+rVV10 at one k-point, without spin. A cell counts as relaxed if no force is over 0.15 eV/Å. A learned potential proposes how the ions follow a strain or a field, and directions in which it slides are pinned. That can leave one cell's modulus a fifth too high. The moduli are Voigt's averages, an upper bound. Neighbours are counted within 1.32 times the cation's usual distance to its three nearest anions, and their means are over the cations. The mean bond length averages each kind of bond's median. The formation energy is from the elements' crystals and molecules, whose runs had their own cutoff and k-meshes, with no correction. The electrons' responses are plain r²SCAN's. The spectrum is of independent electrons on a finer mesh, with the empty bands raised by HSE06's shift. Tauc's line is fitted where α is 30,000 to 200,000 per cm, and no gap is given where it ends well below the cells' lowest transitions. The index is at 633 nm, from ε∞ in a finite field, with that spectrum's dispersion.", "check_against_measurements": {"summary": "Against measurements on dense films and bulk glasses of oxides and oxynitrides, this method's mean error, and its root-mean-square error in a change, were: density 1% low and 5% (45 cases); Young's modulus 18% low and 21% (29 cases); index 1% high and 3% (34 cases); dielectric constant κ 3% low and 37% (76 cases); Tauc gap 13% low and 23% (31 cases, and 1 with no value). Over amorphous materials of all sorts, they were 1% high and 2% for 50 bond lengths, and 1% high and 13% for 53 coordination numbers. No formation energy or thermal conductivity was compared.", "properties": {"density": {"bar": "met", "least_change_taken_as_resolved": "12%"}, "Young's modulus": {"bar": "missed, with an error in a change of 21% (23% among films), against a bar of 11% and 64% for predicting no change", "least_change_taken_as_resolved": "26%"}, "refractive index": {"bar": "missed, with an error in a change of 4.1% among films, against a bar of 3.5% and 19% for predicting no change", "least_change_taken_as_resolved": "7%"}, "dielectric constant κ": {"bar": "missed, with an error in a change of 37% (45% among films), against a bar of 15% and 90% for predicting no change", "least_change_taken_as_resolved": "57%"}, "Tauc gap": {"bar": "missed, with an error in a change of 23%, against a bar of 9% and 39% for predicting no change", "least_change_taken_as_resolved": "26%"}, "mean bond length": {"bar": "missed, with an error in a change of 2.7% among films, against a bar of 2% and 22% for predicting no change", "least_change_taken_as_resolved": "4%"}, "mean coordination number": {"bar": "missed, with an error in a change of 13% (15% among films), against a bar of 10% and 69% for predicting no change", "least_change_taken_as_resolved": "17%"}}}, "atoms_in_the_cell": {"Al": 9, "Hf": 12, "La": 7, "O": 63, "Y": 10}, "density_g_per_cm3": 6.442, "youngs_modulus_gpa": 108.376, "mean_coordination": 6.026, "mean_bond_length_angstrom": 2.2, "formation_energy_ev_per_atom": -3.661, "static_dielectric_constant": 17.563, "refractive_index": 1.973, "tauc_gap_ev": 5.415, "bulk_modulus_gpa": 98.26, "shear_modulus_gpa": 41.171, "electronic_dielectric_constant": 3.791, "hse06_gap_between_levels_at_gamma_ev": 5.004, "failures": [], "structure_from_the_learned_potential": {"cubic_cell_side_angstrom": 11.107, "positions_angstrom": {"Al": [[3.448, 1.33, 1.381], [1.638, 5.408, 8.452], [9.86, 1.055, 6.331], [5.079, 7.082, 1.03], [10.073, 2.568, 10.72], [7.723, 6.364, 0.763], [0.819, 8.601, 10.448], [6.185, 5.416, 3.081], [6.467, 10.755, 5.264]], "Hf": [[7.605, 0.868, 8.795], [10.027, 8.006, 2.215], [5.078, 2.006, 4.126], [3.24, 4.79, 0.647], [0.058, 10.65, 8.42], [8.428, 4.273, 9.008], [8.646, 0.585, 3.423], [1.008, 7.751, 7.159], [3.394, 3.86, 6.311], [5.313, 3.069, 8.678], [6.111, 9.39, 7.873], [9.446, 4.175, 2.831]], "La": [[2.103, 2.324, 9.653], [8.873, 8.01, 9.468], [6.536, 2.92, 0.833], [2.955, 0.258, 6.396], [0.153, 10.998, 1.191], [4.167, 7.256, 5.524], [7.97, 7.158, 5.592]], "O": [[4.759, 8.859, 1.284], [2.583, 2.882, 1.521], [9.149, 10.969, 5.254], [2.392, 0.376, 2.476], [1.876, 0.259, 8.588], [8.72, 4.94, 4.549], [5.235, 3.008, 5.93], [1.675, 5.501, 1.604], [7.017, 1.419, 4.674], [9.513, 2.664, 5.882], [11.04, 7.525, 0.311], [10.536, 9.722, 10.124], [4.638, 4.823, 7.664], [9.355, 8.297, 4.064], [9.083, 10.358, 1.897], [4.425, 10.557, 7.832], [0.397, 0.38, 6.345], [4.836, 5.369, 1.83], [6.099, 6.051, 4.794], [1.476, 4.071, 7.275], [10.795, 0.834, 3.344], [10.491, 3.459, 1.089], [4.772, 8.41, 8.99], [9.577, 0.783, 8.078], [6.541, 4.458, 9.752], [8.68, 5.15, 7.247], [3.09, 7.602, 3.622], [5.971, 1.487, 9.767], [7.143, 7.534, 7.943], [8.386, 2.293, 10.367], [8.811, 5.764, 10.487], [8.515, 7.983, 0.881], [10.215, 6.048, 2.33], [0.174, 4.066, 3.959], [6.523, 7.127, 2.337], [3.566, 2.341, 7.847], [7.456, 10.004, 9.373], [8.464, 2.372, 2.506], [1.56, 8.847, 8.891], [10.364, 3.784, 9.475], [1.891, 4.772, 10.068], [2.994, 5.241, 4.948], [6.149, 8.963, 5.85], [0.6, 8.972, 2.839], [3.3, 0.717, 10.902], [6.408, 7.012, 10.913], [4.255, 3.496, 10.439], [0.064, 1.259, 10.46], [7.065, 10.293, 3.594], [6.92, 0.075, 7.042], [7.308, 2.815, 7.873], [1.886, 9.076, 5.892], [5.041, 1.5, 2.083], [2.994, 2.334, 4.811], [0.236, 6.646, 5.601], [3.823, 6.558, 10.933], [0.172, 6.409, 8.616], [4.765, 0.115, 4.863], [2.645, 6.588, 7.559], [1.937, 9.43, 0.371], [10.449, 9.045, 7.29], [7.687, 4.928, 1.815], [6.094, 3.663, 3.472]], "Y": [[2.891, 9.296, 2.346], [11.084, 5.39, 0.028], [5.211, 6.362, 9.186], [1.358, 2.324, 3.343], [7.389, 3.477, 5.652], [1.417, 6.106, 3.658], [10.591, 4.572, 6.131], [10.964, 9.71, 4.92], [6.915, 9.26, 1.782], [3.403, 9.979, 9.708]]}}, "structure_relaxed_by_dft": {"cubic_cell_side_angstrom": 11.064, "positions_angstrom": {"Al": [[3.489, 1.294, 1.552], [0.959, 4.926, 8.57], [9.994, 1.058, 6.217], [4.923, 7.093, 1.078], [10.102, 2.672, 10.468], [7.562, 6.379, 0.652], [1.0, 8.608, 10.589], [6.096, 5.399, 3.032], [6.425, 10.676, 5.162]], "Hf": [[7.568, 0.875, 8.671], [9.929, 8.091, 2.2], [5.01, 2.04, 4.233], [3.088, 4.808, 0.704], [0.11, 10.839, 8.514], [8.367, 4.33, 8.848], [8.656, 0.639, 3.415], [1.209, 7.58, 7.48], [3.054, 3.943, 6.406], [5.387, 3.109, 8.25], [6.235, 9.235, 7.767], [9.318, 4.14, 2.669]], "La": [[2.4, 2.197, 9.808], [9.1, 8.051, 9.422], [6.394, 2.941, 0.683], [3.082, 0.148, 6.603], [0.208, 0.057, 1.215], [4.236, 7.13, 5.665], [7.93, 7.09, 5.5]], "O": [[4.694, 8.95, 1.125], [2.609, 2.838, 1.44], [9.371, 10.88, 5.14], [2.353, 0.468, 2.623], [2.035, 0.053, 8.788], [8.623, 4.918, 4.388], [5.257, 2.832, 6.118], [1.539, 5.434, 1.731], [7.007, 1.37, 4.64], [9.529, 2.595, 5.6], [11.058, 7.618, 0.469], [10.733, 9.743, 10.157], [4.607, 4.874, 7.371], [9.329, 8.215, 4.081], [9.222, 10.23, 1.964], [4.583, 10.406, 8.18], [0.563, 0.353, 6.437], [4.722, 5.329, 1.826], [6.049, 6.029, 4.725], [1.092, 3.799, 7.15], [10.689, 1.249, 3.106], [10.381, 3.473, 0.949], [4.833, 7.798, 8.006], [9.532, 0.856, 7.945], [6.452, 4.555, 9.337], [8.624, 5.095, 7.044], [3.276, 7.548, 3.549], [5.938, 1.657, 9.587], [7.72, 7.824, 7.708], [8.399, 2.443, 10.138], [8.685, 5.751, 10.394], [8.391, 7.98, 0.806], [9.901, 6.068, 2.163], [0.084, 4.227, 3.797], [6.387, 7.157, 2.266], [3.453, 2.375, 7.82], [7.392, 10.041, 9.413], [8.258, 2.353, 2.36], [1.987, 8.421, 9.188], [10.43, 3.933, 9.252], [1.698, 4.585, 10.16], [2.751, 5.251, 4.963], [6.13, 8.924, 5.735], [0.688, 8.75, 3.061], [3.557, 0.637, 11.043], [6.13, 6.893, 10.799], [4.248, 3.788, 10.307], [0.092, 1.313, 10.225], [7.092, 10.257, 3.51], [6.923, 0.007, 6.94], [7.39, 2.784, 7.688], [2.132, 8.844, 6.136], [5.073, 1.541, 2.184], [2.975, 2.426, 4.864], [0.187, 6.831, 5.719], [3.518, 6.695, 11.056], [11.034, 6.435, 8.8], [4.702, 0.072, 4.847], [2.325, 5.91, 7.726], [1.964, 9.554, 0.598], [10.698, 9.044, 7.547], [7.485, 4.911, 1.706], [5.985, 3.685, 3.586]], "Y": [[2.934, 9.352, 2.541], [10.939, 5.493, 0.143], [4.705, 6.078, 9.238], [1.373, 2.546, 3.336], [7.392, 3.454, 5.526], [1.401, 6.358, 3.667], [10.472, 4.613, 5.85], [10.976, 9.286, 5.214], [6.847, 9.278, 1.676], [3.632, 9.783, 10.003]]}}, "run_times": ["melt and quench on the learned potential PET-MAD-S 1.6 (with VASP's single points, to correct its pressure), 6 runs (98 to 101 atoms): 7,845 to 11,096 s each on 4 vCPUs (AMD EPYC, Intel Xeon).", "r²SCAN+rVV10 relaxation in VASP, 6 runs (98 to 101 atoms): 435 to 1,656 s each on 16 vCPUs (AMD EPYC, Intel Xeon).", "r²SCAN response to a field in VASP, 4 runs (98 to 101 atoms): 2,580 to 3,026 s each on 16 vCPUs (AMD EPYC).", "r²SCAN+rVV10 force constants in VASP, 4 runs (98 to 101 atoms): 740 to 1,768 s each on 16 vCPUs (AMD EPYC, Intel Xeon).", "r²SCAN+rVV10 elastic constants in VASP, 6 runs (98 to 101 atoms): 990 to 2,088 s each on 16 vCPUs (AMD EPYC, Intel Xeon).", "HSE06 levels in VASP, 4 runs (98 to 101 atoms): 314 to 456 s each on 16 vCPUs (AMD EPYC, Intel Xeon).", "r²SCAN optical spectrum in VASP, 4 runs (98 to 101 atoms): 1,057 to 1,265 s each on 16 vCPUs (AMD EPYC, Intel Xeon)."]}